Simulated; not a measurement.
{"formula": "K4Cu2SbAs", "space_group": "Amm2", "property": "spin–orbit splittings at the band edges", "method": {"name": "r²SCAN with spin–orbit coupling", "program": "dft", "known_error": "In our tests on 11 semiconductors with no atom heavier than tellurium, r²SCAN's split-off energies were typically 5% under the measured ones (in Carrier and Wei, arXiv:cond-mat/0403409), while its gaps are usually too narrow, and its spin splittings have had only one test against measurement (Sakano et al., arXiv:1205.3005)."}, "notes": ["The bands, and so the gap, were made self-consistent with spin–orbit coupling, with no atom moved.", "Coordinates of k are in the reciprocal axes of the conventional cell.", "The remaining notes are on the crystal's structure and ground state.", "The gap in r²SCAN+rVV10 is typically 20 to 30% too narrow, by our tests."], "values": {"r²SCAN_gap_without_the_coupling_eV": 1.3, "r²SCAN_gap_with_the_coupling_eV": 1.29, "valence_top_at": "zone-boundary point k = (0, 1, 0)", "conduction_bottom_at": "Γ", "valence_spin_splitting_meV": 0, "valence_spin_splitting_coefficient_α_eV_Å": "under 0.05", "conduction_spin_splitting_meV": 0, "conduction_spin_splitting_coefficient_α_eV_Å": 0.14}, "structure": {"cell": {"a": 6.077, "b": 10.22, "c": 7.599}, "sites": [["K", "4d", 0, 0.1609, 0], ["K", "4e", 0.5, 0.1741, 0.3082], ["Cu", "4c", 0.2832, 0, 0.6721], ["Sb", "2a", 0, 0, 0.4326], ["As", "2b", 0.5, 0, 0.9217]], "relaxed_in": "r²SCAN+rVV10", "starting_structure": "a calculated one from the Open Quantum Materials Database"}, "ground_state": {"method": "r²SCAN+rVV10", "program": "dft", "energy_above_hull_meV_per_atom": 12, "magnetic_order": "none"}, "notes_on_the_results": {"notes": ["Without the coupling, neither edge is a threefold level that lies clear of the other bands, so no split-off energy is given.", "Spins at the valence edge: the band's two branches lie within 1 meV of each other. Near the zone-boundary point k = (0, 1, 0) they have no splitting that is linear in k, or one with a coefficient under 0.05 eV Å. The fit gives about 0.010, which is too small to be resolved here.", "Spins at the conduction edge: the band's two branches lie within 1 meV of each other. Near Γ they part by 2αk, with a linear coefficient α of 0.14 eV Å along [1 0 0] and next to nothing across it. The spins keep mostly to one axis, along [0 1 0]. Their component along it makes up 95% of their squared length, with each direction of k weighted by its splitting squared. Rashba's pattern makes up 73% of the spins' squared length, with the same weights."]}, "run_times": {"this_property": ["r²SCAN single point, 2 runs (8 atoms): 11 s (36 k-points) and 37 s (150 k-points) on 4 vCPUs (Intel Xeon).", "r²SCAN single point with band energies, 2 runs (8 atoms, 36 k-points): 11 s (bands at 8 k-points) and 25 s (bands at 71 k-points) on 4 vCPUs (Intel Xeon).", "r²SCAN+SOC single point with band energies (8 atoms, 36 k-points, with a search for the band edges over many further k-points): 38 s on 16 vCPUs (Intel Xeon).", "Together these used 16 vCPU-minutes."]}}